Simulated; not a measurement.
{"formula": "Ag3AuS2", "space_group": "R32", "property": "electronic permittivity and Born charges", "method": {"name": "HSE06 perturbation theory, with the ions held, on the structure from r²SCAN", "program": "dft", "known_error": "In our tests of HSE06 on 19 crystals without moments, the electronic permittivity was typically 2% from the measured one, and at worst 35% too low."}, "notes": ["The indices and the reflectance, at normal incidence, hold well below the gap and above the vibrations, and the polarisability is by Clausius and Mossotti's relation. A single permittivity is a mean over directions, and the single index and the reflectance follow from the mean electronic permittivity. The principal indices are listed lowest first, and the birefringence is their spread.", "Tensors have x along a and y in the plane of a and b, and a Born tensor is that of the atom at its site's listed position, with a row for each direction of the field.", "The structure's stability wasn't tested in HSE06.", "The values leave out spin–orbit coupling.", "The remaining notes are on the crystal's structure and ground state.", "r²SCAN puts Cu's and Ag's filled d levels too high, so such a compound's gap is typically 0.6 to 1.1 eV too narrow, and can close."], "caution": "Some of these results are doubtful; see the notes after them.", "structure": {"cell": {"a": 7.599, "c": 8.558}, "sites": [["Ag", "9d", 0.6073, 0, 0], ["Au", "3a", 0, 0, 0], ["S", "6c", 0, 0, 0.2684]], "relaxed_in": "r²SCAN", "starting_structure": "a calculated one from the Alexandria database"}, "values": {"electronic_permittivity": 6.51, "refractive_index": 2.55, "principal_refractive_indices": [2.509, 2.509, 2.634], "birefringence": 0.125, "reflectance_below_the_gap": 0.191, "electronic_polarisability_Å3_per_formula_unit": 22.0, "electronic_permittivity_tensor": [[6.29, 0, 0], [0, 6.29, 0], [0, 0, 6.94]], "born_charges_e": [{"site": "Ag", "mean": 1.02, "tensor": [[1.28, 0, 0], [0, 1.1, 0.25], [0, 0.19, 0.67]]}, {"site": "Au", "mean": 0.06, "tensor": [[-0.66, 0, 0], [0, -0.66, 0], [0, 0, 1.51]]}, {"site": "S", "mean": -1.56, "tensor": [[-1.45, -0.24, 0], [0.24, -1.45, 0], [0, 0, -1.76]]}]}, "ground_state": {"method": "r²SCAN", "program": "dft", "energy_above_hull_meV_per_atom": 21, "magnetic_order": "none"}, "notes_on_the_results": {"notes": ["Where the gap without exact exchange is narrow or closed, as it is here, HSE06's electronic permittivity can be far off.", "The remaining notes are on the crystal's structure and ground state.", "Another structure of this formula, one from the Materials Project in space group I4_132, lies 15 meV per atom below the crystal."]}, "run_times": {"this_property": ["HSE06 single point (6 atoms, 32 k-points): 8 s on 16 vCPUs (AMD EPYC).", "HSE06 DFPT permittivity and Born charges with their ground state (6 atoms, 32 k-points, 144-point k-mesh for the field's response in a reduced basis, 3×3×3 k-mesh for the exact exchange in that response): 21 min on 16 vCPUs (Intel Xeon).", "Together these used 5.5 vCPU-hours."]}}